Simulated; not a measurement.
{"material": "amorphous SiO₂/largely crystalline HfO₂ with an oxide layer of 50% Ba and 50% Ga", "family": "dipole layers between amorphous silica and largely crystalline hafnia", "design": {"dopant": "Ga", "codopant": "Ba", "share": 50}, "added_cations_1e14_per_cm2": {"Ba": 3.63, "Ga": 3.63}, "method": "Learned potentials made this structure. NEP89 quenched the two films, and PET-MAD relaxed them, and then, with every mass set to 25 u, melted the middle of the stack at 5000 K, held it at 3200 K for 4.5 ps, cooled it to 1400 K in 9 ps and then to 100 K, and relaxed it. r²SCAN at 500 eV (PAW, Γ point, dipole correction) then relaxed it for up to 12 steps, towards 0.12 eV/Å. Atoms tagged 0 stayed where the potentials put them, and those tagged 2 moved as one body. The undoped stacks' and crystalline oxides' values were calculated beforehand in the DFT code, with the same PAW files. A threshold shift is the vacuum step of a blank, which is the same stack with a layer of HfO₂, less this stack's.", "check_against_measurements": "This method missed its check: for six elements, differences between mean shifts were 0.32 V off, where 0.25 was allowed and predicting no change gives 0.44. That supports a large change's direction, and not its size. The other quantities are unchecked. No measured shift was compared for Ba. No measured shift was compared for Ga.", "limits": "There is no silicon channel, gate metal or fixed charge, and the layer was put at the interface by hand. The potentials have no explicit long-range electrostatics. PET-MAD's energies favour large dipoles more than r²SCAN's do, so it probably exaggerates differences between layers. The slab's free faces can set its gap. The melt's height is fixed by an assumed volume for each oxide, which the added thickness mostly repeats.", "note": "This is one small glass. Its step scatters from glass to glass by 0.6 to 1.2 V, depending on the layer, so only the mean of many is a prediction. A state's shares are as the DFT code divides it among the atoms, and another division would give other shares.", "zero_of_the_shifts": "The blank only adds HfO₂ to HfO₂, which should shift nothing, yet its vacuum step lies 0.26 ± 0.05 V from that of the stack with no layer, for an unknown cause. So the zero of these shifts is unsure by about that much, and those from the blank were mostly more negative than the measured ones.", "threshold_shift_of_all_cells_V": {"mean": -0.695, "standard_error": 0.082, "cells": 128, "mean_from_the_stack_with_no_layer": -0.43}, "r2SCAN": {"vacuum_step_hafnia_less_silica_eV": -1.708, "slab_gap_eV": 2.165, "highest_filled_state_shares": {"O": 0.94, "Si": 0.06, "Hf": 0.0, "Ga": 0.0, "Ba": 0.0}, "lowest_empty_state_shares": {"O": 0.4, "Si": 0.0, "Hf": 0.6, "Ga": 0.0, "Ba": 0.0}, "threshold_shift_V": 0.29, "largest_force_left_eV_per_angstrom": 0.114, "dopants": {"Ba": {"effective_coordination_number": 4.9, "oxygen_bond_angstrom": 2.682, "share_of_its_oxygens_on_Si": 0.88, "share_of_its_oxygens_on_Hf": 0.24}, "Ga": {"effective_coordination_number": 3.8, "oxygen_bond_angstrom": 1.842, "share_of_its_oxygens_on_Si": 0.62, "share_of_its_oxygens_on_Hf": 0.38}}, "Si_O_Si_bridges": 36, "oxygens_on_one_Si": 25, "O_O_bonds": 0}, "structure_from_the_learned_potentials": {"cell_angstrom": [10.5, 10.5, 29.0], "elements": "O O O O O O Si O O O O O Si Si O O Si O O Si O O Si Si O O O Si O Si Si O O O O O Si O O O Si O O Si Si Si O Si Si Si Si Si O O Si Si O O O O O Si O O Si O O O O O O O Hf O Hf Hf O Hf Hf Hf O Hf O O O O O O O Hf Hf O Hf Hf O O O O Hf O O O Hf O O O O Hf O O O O O Hf O O O Hf Hf Hf O Hf O O O Hf Hf O O O O O O O O O O Hf Hf O O O Hf O O Ga Ba O Ba Ga O O O O O O Ba Ga O Ga Ba O", "tags": "110111010000111101000011111101010110011010100010111110011111100110000001211121212222122121212111212211212112111221112111122221221122122221211122111111111111111111", "positions_angstrom": [[6.534, 8.242, 12.682], [8.633, 10.406, 13.718], [5.738, 10.232, 6.217], [5.549, 6.085, 13.843], [4.603, 9.974, 12.109], [1.616, 0.82, 12.523], [6.43, 6.566, 7.446], [1.963, 8.408, 11.947], [1.25, 0.537, 7.33], [0.655, 1.933, 5.21], [3.642, 8.702, 6.656], [6.142, 5.999, 8.967], [1.664, 4.619, 14.863], [5.285, 7.112, 9.872], [10.034, 1.475, 9.074], [3.628, 8.705, 15.44], [0.728, 7.141, 7.847], [2.168, 1.83, 9.46], [9.621, 7.134, 5.3], [8.644, 1.46, 8.185], [10.139, 5.967, 7.604], [3.02, 0.403, 5.538], [6.204, 6.25, 15.327], [7.311, 8.162, 16.952], [7.062, 0.119, 11.655], [7.713, 5.986, 12.24], [9.203, 1.654, 11.835], [10.489, 8.361, 16.761], [0.461, 9.756, 5.105], [6.01, 9.383, 11.642], [0.999, 1.764, 8.367], [5.136, 6.418, 11.323], [2.16, 6.698, 7.194], [1.13, 7.581, 9.396], [4.704, 1.476, 10.239], [4.944, 6.432, 6.731], [1.363, 0.512, 5.714], [7.547, 2.294, 9.095], [6.096, 3.503, 10.783], [7.773, 0.113, 7.959], [3.449, 0.758, 9.498], [8.379, 9.39, 5.788], [4.992, 5.854, 16.366], [7.14, 9.61, 6.845], [4.124, 10.233, 6.595], [3.674, 7.267, 7.366], [10.421, 1.665, 18.231], [10.28, 2.947, 6.195], [1.48, 8.81, 10.43], [7.941, 1.014, 12.71], [9.498, 0.221, 15.081], [5.826, 2.651, 9.437], [0.121, 4.739, 14.427], [0.056, 8.493, 7.251], [9.87, 8.713, 5.798], [3.574, 10.295, 15.716], [5.149, 3.107, 8.124], [2.696, 9.897, 10.041], [0.088, 9.646, 10.556], [4.901, 0.401, 16.373], [1.83, 5.021, 16.483], [9.252, 5.818, 6.248], [8.962, 2.128, 6.733], [5.931, 8.593, 10.192], [6.279, 6.633, 12.49], [9.746, 4.379, 5.604], [3.961, 7.389, 8.961], [6.796, 8.162, 7.509], [7.65, 5.815, 6.653], [4.055, 0.388, 8.088], [0.745, 3.134, 7.51], [7.202, 2.213, 13.441], [5.174, 6.555, 22.365], [6.932, 1.591, 18.286], [5.199, 5.555, 18.514], [6.911, 2.955, 19.815], [5.173, 2.671, 23.838], [6.927, 8.3, 19.819], [3.423, 3.967, 23.468], [3.038, 6.883, 15.892], [1.674, 2.672, 23.841], [6.924, 9.218, 23.466], [10.424, 0.188, 22.08], [6.923, 2.717, 21.884], [1.164, 7.563, 15.973], [5.176, 7.923, 23.836], [5.173, 10.364, 23.89], [8.596, 0.662, 16.333], [3.421, 2.716, 21.883], [1.581, 5.527, 18.465], [3.423, 9.218, 23.466], [7.032, 9.516, 17.841], [6.921, 3.967, 23.468], [10.382, 2.979, 19.8], [2.639, 5.797, 14.273], [3.47, 4.539, 18.416], [3.423, 0.189, 22.076], [8.692, 1.531, 20.187], [8.671, 6.554, 22.366], [10.427, 7.968, 21.88], [3.262, 6.992, 18.074], [5.259, 9.394, 19.828], [10.424, 9.215, 23.467], [8.694, 9.38, 19.781], [3.424, 5.44, 22.079], [10.431, 1.504, 14.734], [1.638, 9.432, 19.934], [1.673, 6.553, 22.364], [2.149, 0.473, 16.284], [1.591, 4.1, 19.936], [5.242, 4.113, 20.025], [8.674, 7.922, 23.837], [8.673, 10.364, 23.895], [5.112, 0.441, 18.386], [3.444, 1.717, 18.328], [1.686, 6.848, 20.211], [10.424, 2.715, 21.886], [8.688, 0.454, 18.373], [10.486, 8.286, 19.798], [1.753, 0.456, 18.439], [0.212, 7.197, 18.146], [5.174, 1.304, 22.366], [3.424, 7.967, 21.881], [1.673, 5.113, 23.891], [5.173, 5.113, 23.893], [3.436, 3.05, 19.813], [1.673, 1.304, 22.368], [8.675, 2.673, 23.841], [3.396, 9.688, 18.228], [5.178, 1.596, 20.219], [8.67, 5.113, 23.894], [6.922, 5.44, 22.078], [8.642, 4.01, 20.287], [6.927, 7.968, 21.88], [1.673, 7.922, 23.835], [6.926, 0.192, 22.078], [1.674, 10.363, 23.894], [3.384, 8.259, 19.692], [10.422, 3.967, 23.47], [1.658, 1.597, 20.202], [5.156, 6.852, 20.136], [8.665, 6.837, 20.15], [8.675, 1.305, 22.369], [10.421, 5.44, 22.08], [2.36, 3.174, 14.493], [2.889, 9.87, 12.608], [8.461, 4.077, 10.83], [8.872, 7.91, 16.644], [9.523, 7.024, 13.915], [0.113, 0.614, 11.549], [6.816, 7.108, 18.133], [7.614, 5.544, 15.418], [0.037, 9.611, 17.911], [7.056, 4.538, 18.323], [6.471, 7.879, 15.621], [3.335, 0.421, 14.175], [4.774, 2.704, 12.781], [1.733, 1.464, 14.537], [10.15, 4.583, 18.312], [8.608, 5.369, 19.013], [8.788, 3.409, 15.818], [10.322, 9.373, 15.346]]}, "structure_after_r2SCAN": {"cell_angstrom": [10.5, 10.5, 29.0], "elements": "O O O O O O Si O O O O O Si Si O O Si O O Si O O Si Si O O O Si O Si Si O O O O O Si O O O Si O O Si Si Si O Si Si Si Si Si O O Si Si O O O O O Si O O Si O O O O O O O Hf O Hf Hf O Hf Hf Hf O Hf O O O O O O O Hf Hf O Hf Hf O O O O Hf O O O Hf O O O O Hf O O O O O Hf O O O Hf Hf Hf O Hf O O O Hf Hf O O O O O O O O O O Hf Hf O O O Hf O O Ga Ba O Ba Ga O O O O O O Ba Ga O Ga Ba O", "tags": "110111010000111101000011111101010110011010100010111110011111100110000001211121212222122121212111212211212112111221112111122221221122122221211122111111111111111111", "positions_angstrom": [[6.233, 7.932, 12.861], [8.691, 9.831, 13.866], [5.738, 10.232, 6.217], [5.416, 5.612, 13.868], [4.635, 9.939, 12.179], [1.676, 0.444, 12.776], [6.43, 6.566, 7.446], [2.098, 8.153, 11.852], [1.25, 0.537, 7.33], [0.655, 1.933, 5.21], [3.642, 8.702, 6.656], [6.142, 5.999, 8.967], [1.593, 3.85, 15.075], [5.234, 6.985, 9.908], [10.034, 1.466, 9.071], [3.655, 7.88, 15.67], [0.728, 7.141, 7.847], [2.169, 1.794, 9.465], [9.621, 7.134, 5.3], [8.644, 1.46, 8.185], [10.139, 5.967, 7.604], [3.02, 0.403, 5.538], [6.111, 5.525, 15.348], [7.28, 7.298, 17.147], [7.152, -0.263, 11.831], [7.596, 5.745, 12.334], [9.228, 1.309, 12.168], [10.438, 7.512, 16.973], [0.461, 9.756, 5.105], [5.972, 9.131, 11.792], [0.999, 1.764, 8.367], [5.039, 6.191, 11.312], [2.16, 6.698, 7.194], [1.115, 7.516, 9.394], [4.705, 1.362, 10.301], [4.944, 6.432, 6.731], [1.363, 0.512, 5.714], [7.559, 2.265, 9.144], [6.184, 3.233, 11.044], [7.773, 0.113, 7.959], [3.446, 0.721, 9.507], [8.379, 9.39, 5.788], [4.959, 5.054, 16.432], [7.14, 9.61, 6.845], [4.124, 10.233, 6.595], [3.674, 7.267, 7.366], [10.416, 0.783, 18.456], [10.28, 2.947, 6.195], [1.54, 8.714, 10.418], [7.994, 0.532, 12.973], [9.476, -0.548, 15.305], [5.829, 2.589, 9.594], [0.051, 3.928, 14.634], [0.056, 8.493, 7.251], [9.87, 8.713, 5.798], [3.566, 9.462, 15.931], [5.115, 3.211, 8.39], [2.7, 9.845, 10.033], [0.142, 9.522, 10.65], [4.886, -0.437, 16.609], [1.77, 4.273, 16.681], [9.252, 5.818, 6.248], [8.962, 2.128, 6.733], [5.904, 8.42, 10.326], [6.12, 6.322, 12.554], [9.746, 4.379, 5.604], [3.961, 7.389, 8.961], [6.796, 8.162, 7.509], [7.65, 5.815, 6.653], [4.055, 0.388, 8.088], [0.745, 3.134, 7.51], [7.204, 1.623, 13.806], [5.154, 5.659, 22.564], [6.908, 0.726, 18.505], [5.161, 4.689, 18.662], [6.892, 2.086, 20.017], [5.153, 1.775, 24.038], [6.908, 7.41, 20.015], [3.403, 3.071, 23.668], [3.004, 6.082, 16.072], [1.654, 1.776, 24.04], [6.905, 8.322, 23.665], [10.404, -0.707, 22.279], [6.903, 1.822, 22.083], [1.155, 6.824, 16.168], [5.156, 7.028, 24.036], [5.153, 9.468, 24.09], [8.544, -0.139, 16.546], [3.402, 1.821, 22.083], [1.576, 4.655, 18.678], [3.404, 8.322, 23.665], [7.039, 8.646, 18.046], [6.901, 3.072, 23.668], [10.376, 2.098, 20.01], [2.536, 5.036, 14.442], [3.445, 3.644, 18.571], [3.404, -0.706, 22.276], [8.674, 0.65, 20.392], [8.652, 5.658, 22.566], [10.407, 7.072, 22.079], [3.277, 6.114, 18.268], [5.255, 8.513, 20.048], [10.404, 8.319, 23.667], [8.671, 8.493, 19.992], [3.405, 4.544, 22.279], [10.478, 0.708, 15.085], [1.611, 8.546, 20.133], [1.653, 5.658, 22.563], [2.144, -0.388, 16.537], [1.587, 3.219, 20.145], [5.228, 3.251, 20.177], [8.654, 7.027, 24.037], [8.653, 9.468, 24.095], [5.096, -0.433, 18.605], [3.427, 0.836, 18.552], [1.674, 5.964, 20.414], [10.404, 1.819, 22.086], [8.671, -0.408, 18.578], [10.461, 7.407, 19.998], [1.739, -0.423, 18.652], [0.223, 6.334, 18.344], [5.155, 0.408, 22.565], [3.405, 7.071, 22.081], [1.653, 4.217, 24.091], [5.153, 4.218, 24.092], [3.423, 2.181, 20.011], [1.654, 0.408, 22.567], [8.655, 1.777, 24.04], [3.391, 8.805, 18.462], [5.163, 0.729, 20.432], [8.65, 4.218, 24.094], [6.902, 4.544, 22.278], [8.62, 3.129, 20.507], [6.907, 7.072, 22.08], [1.653, 7.026, 24.034], [6.906, -0.704, 22.278], [1.654, 9.467, 24.093], [3.376, 7.373, 19.897], [10.403, 3.072, 23.67], [1.641, 0.716, 20.417], [5.133, 5.953, 20.324], [8.631, 5.944, 20.336], [8.656, 0.409, 22.569], [10.401, 4.544, 22.28], [2.37, 2.44, 14.798], [2.964, 9.52, 12.682], [8.528, 3.738, 11.069], [8.84, 6.967, 16.898], [9.425, 6.23, 14.155], [0.158, 0.318, 11.837], [6.714, 6.253, 18.295], [7.474, 4.721, 15.332], [-0.022, 8.747, 18.119], [7.056, 3.679, 18.49], [6.491, 7.098, 15.773], [3.301, -0.365, 14.429], [4.825, 2.234, 12.936], [1.763, 0.738, 14.828], [10.15, 3.704, 18.537], [8.602, 4.471, 19.22], [8.646, 2.614, 16.0], [10.151, 8.517, 15.552]]}, "run_times": ["melt and quench of 2 cells with the learned potential PET-MAD, 64 runs (162 atoms): 2,363 to 5,085 s each on 4 vCPUs (AMD EPYC, Intel Xeon).", "r²SCAN relaxation, 128 runs (162 atoms): 105 to 721 s each on 16 vCPUs (AMD EPYC, Intel Xeon).", "HSE06 single point, 4 runs (162 atoms): 420 to 1,134 s each on 16 vCPUs (AMD EPYC, Intel Xeon)."]}